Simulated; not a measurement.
{"what": "the Si 2p and O 1s XPS lines at a defect", "defect": "a vacancy of O", "place": "5.6 Å into the amorphous SiO₂ from interface 2, Si(111) under SiO₂", "stack": "SiO₂ on Si(111)", "series": ["XPS lines: the O vacancy in a stack of SiO₂ on Si(111), by its depth at interface 2, Si(111) under SiO₂"], "model": "The clean cell has 273 atoms and is 11.5 × 13.3 Å in the plane. It repeats 18 Å of Si and 12 Å of amorphous SiO₂, with no vacuum. In the plane the Si has r²SCAN's lattice constant (a = 5.444 Å). The film is one small, fully bonded network of about 2.3 g/cm³, which stands in for the glass. The channel's atoms with one, two and three bonds to O number 10, 1 and 0 at interface 1, and 10, 0 and 0 at interface 2. The cell is one of 48 networks that were annealed by switching bonds under a model of springs, with six H atoms on chosen sorts of site. The learned potential PET-MAD relaxed the lowest, and r²SCAN chose among eight for a low energy, a clean gap, a small field in the channel and a usual density. The cell was aged until 47 anneals and pushes with PET-MAD proposed nothing that r²SCAN put 0.01 eV lower. r²SCAN then relaxed its atoms and its period. A real interface has many local structures, and this is only one.", "method": "XPS binding energies by ΔSCF in VASP 6.6.1, with plane waves to 420 eV and PAW potentials, in the screened hybrid HSE06, the meta-GGA r²SCAN and the GGA PBEsol, each self-consistent. A binding energy is the total energy with one core electron taken from one atom, less the ground state's, with the atoms held. The valence electrons relax about the hole. The hole is spherical and has no spin, and the other core electrons are frozen, so there are no multiplets, spin–orbit splittings, satellites or widths. The structures were relaxed beforehand in our DFT code's HSE06. The runs have the one k-point (¼, ¼, ¼). The electron leaves the cell, and the hole's periodic images are removed by this study's own solution of Komsa and Pasquarello's model, with the layers' calculated optical permittivities. That leaves a lone hole at its nearest interface, with the thick layer on each side going on for ever, and with any layer of under 8.5 Å between them as it is. No layer has free carriers. The defect has the lowest form that a search found near its site, from starts that were built by rule or proposed by learned potentials. It's named as it was built, and its bonds show what it became. Only a few of the added and near atoms have a hole. Most near ones were picked for a bond to an added atom or for the largest change of their potential in our DFT code, so they aren't typical. Each charge has the spin that a search for lower electronic states found in our DFT code, and keeps it with the hole. Of the charges that stayed at the defect, those given are up to three that HSE06 has lowest as the Fermi level crosses the gap of Si, with the one at its top, and the neutral one of a bare O vacancy. None under −4 was tried, and those over +4 only for some impurities and added protons. The defect's own images are removed by that model too, with static permittivities, and its cell is lined up with the clean stack at the far atoms. The PAW files are H, O and Si_GW. VASP's warning from BRMIX comes once, as a charged cell's run starts from neutral atoms' densities, and is harmless there. Where mixing didn't settle, a run went on by direct minimisation, and any error from FEXCP is that first try's.", "known_errors": "Against measurements, this study's HSE06 values (r²SCAN's at metals) were off on average by 0.32 eV (28.4%) in 55 shifts of atoms at interfaces or defects (with the right sign in 50 of the 51 of 0.3 eV or more), 0.33 eV (12.1%) in 16 shifts between layers (with the right sign in 16 of the 16 of 0.3 eV or more) and 0.42 eV (42% of a typical shift of 1 eV) in 38 lines counted from another element's or from a metal's Fermi level. Our marks are 25% with nine right signs in ten for each of the first two groups, and 0.5 eV for the third. By those, the first misses. Without GeO₂'s values, whose miss led us to change Ge's PAW file, the first group was 0.29 eV (26.6%) off, and the first misses. 49 more measured values have no calculated one. A measured peak's assignment to a bonding is itself often inferred, and some were measured on another shell, as Ga's and Ge's 3d. Of the shifts in the first two groups, Si's 36 were 0.20 eV (10.8%) off; O's 12 were 0.50 eV (32.1%) off. As a test of the frozen core, HSE06's shifts between gas molecules were set against all-electron ΔSCF in PySCF: Si 2p was, on average over 5 shifts, 0.26 eV (12%) too large; O 1s was, on average over 15 shifts, 0.02 eV (1%) off. In r²SCAN, a cell of twice the area moved six shifts in three clean stacks by up to 0.04 eV (4% of a shift of 1 eV), and a 4 × 4 mesh of k-points by up to 0.01. A shift between two layers includes this model's interface dipole. Its error can only be judged from the band offsets, which have the functional's own error too. In our DFT code's HSE06 its barrier for holes from Si into amorphous SiO₂, as a mean over its interfaces, is 0.90 eV (20%) under the median of 4 laboratories' measurements. Over this study's defects the size checks average 0.02, 0.03 and 0.07 eV at charges 0, ±1 and ±2 (about 9, 3 and 6% of the initial-state changes), though far-reaching forms have none. At ±3 and ±4, where few have one, the correction for the defect's images averages 0.4 eV (25%). No higher charge has one, so those are the least sure. ", "conventions": "A shift is positive where the binding energy is higher, and counts from a layer's mean line in the clean stack: Si 2p from that of the Si and O 1s from that of the amorphous SiO₂. A mean line is that of the layer's regular inner atoms, with their mean initial state and the mean screening of up to three of them. A shift's initial-state part is that of the core's Kohn–Sham level in the ground state, and its final-state part is the rest, which comes from how the hole is screened. Each binding energy is calculated as a difference from the same line in a gas, and put on an absolute scale by the measured Si 2p at 107.3 eV in SiH₄ (as given in Ozaki, arXiv:1607.05544, 2016) and O 1s at 539.9 eV in H₂O (as given in Huang, J. Chem. Theory Comput., 20, 7990, 2024). A shift uses no measured value. The valence edge of Si is its bulk's, at the layer's middle in the clean stack, in each functional's own bands, and a crystal's includes spin–orbit coupling. Its distance from this cell's last filled level is our DFT code's, with r²SCAN's for PBEsol. A measurement from the Fermi level is higher by that level's height over the edge. An IAO charge is an atom's charge in our DFT code's intrinsic atomic orbitals, in HSE06, without the hole. Atoms keep their numbers in the clean stack. A depth counts from the plane that divides two layers, which an interface's own atoms can lie on either side of. Both interfaces are Si(111) under SiO₂. Added atoms follow the last. A change is an atom's binding energy with the defect, less its own in the clean stack. Places in Å count from the defect's centre, with z across the layers. A size check is what a cell of twice the area, relaxed again, would add to a line's initial-state part, going by the potential at that atom in our DFT code's HSE06. The values don't include it.", "mean_lines_of_the_clean_stack": [{"line": "Si 2p", "layer": "Si", "inner_atoms": 96, "of_which_a_hole_counts_in_the_mean": 1, "shift_eV": "the zero", "Si 2p binding energy from the valence edge of Si, eV": {"HSE06": 99.15, "r²SCAN": 99.3, "PBEsol": 99.62}, "standard_deviation_of_their_initial_state_shifts_in_PBEsol_eV": 0.06, "slope_of_the_layer's_initial_state_shifts_along_z_in_PBEsol_eV_per_nm": 0.0, "part of the line that is screening by the other layers, in the continuum model, eV": 0.03}, {"line": "Si 2p", "layer": "amorphous SiO₂", "inner_atoms": 20, "of_which_a_hole_counts_in_the_mean": 3, "shift_eV": {"HSE06": 3.85, "r²SCAN": 3.96, "PBEsol": 3.58}, "Si 2p binding energy from the valence edge of Si, eV": {"HSE06": 103.0, "r²SCAN": 103.26, "PBEsol": 103.21}, "standard_deviation_of_their_initial_state_shifts_in_PBEsol_eV": 0.15, "slope_of_the_layer's_initial_state_shifts_along_z_in_PBEsol_eV_per_nm": 0.16, "part of the line that is screening by the other layers, in the continuum model, eV": -0.21}, {"line": "O 1s", "layer": "amorphous SiO₂", "inner_atoms": 45, "of_which_a_hole_counts_in_the_mean": 3, "shift_eV": "the zero", "O 1s binding energy from the valence edge of Si, eV": {"HSE06": 532.16, "r²SCAN": 532.48, "PBEsol": 532.66}, "standard_deviation_of_their_initial_state_shifts_in_PBEsol_eV": 0.13, "slope_of_the_layer's_initial_state_shifts_along_z_in_PBEsol_eV_per_nm": 0.16, "part of the line that is screening by the other layers, in the continuum model, eV": -0.2}], "the_same_atoms_in_the_clean_stack": [{"atom": "Si167", "place": "6.0 Å into the amorphous SiO₂ from interface 1", "bonds_angstrom": {"O267": 1.6, "O251": 1.601, "O215": 1.612, "O194": 1.613}, "iao_charge": 1.83, "Si 2p shift, eV": {"HSE06": 3.72, "r²SCAN": 3.83, "PBEsol": 3.46}, "parts_of_PBEsol's_shift_eV": {"initial_state": 1.12, "final_state": 2.34}}, {"atom": "Si163", "place": "5.4 Å into the amorphous SiO₂ from interface 2", "bonds_angstrom": {"O241": 1.594, "O251": 1.606, "O190": 1.617, "O245": 1.638}, "iao_charge": 1.85, "Si 2p shift, eV": {"HSE06": 4.07, "r²SCAN": 4.18, "PBEsol": 3.79}, "parts_of_PBEsol's_shift_eV": {"initial_state": 1.47, "final_state": 2.32}}, {"atom": "O215", "place": "5.0 Å into the amorphous SiO₂ from interface 1", "bonds_angstrom": {"Si167": 1.612, "Si179": 1.616}, "bond_angles_degrees": [139], "iao_charge": -0.92, "O 1s shift, eV": {"HSE06": -0.24, "r²SCAN": -0.23, "PBEsol": -0.24}, "parts_of_PBEsol's_shift_eV": {"initial_state": -0.08, "final_state": -0.16}}], "with_the_defect": [{"charge": "0", "net_spin_moment_mu_B": 0, "Fermi levels at which our DFT code's HSE06 has it lowest of the charges that stayed at the defect, in eV over the valence edge of Si where that layer comes nearest, in a gap of 1.13 eV": [0.0, 1.13], "place": "5.6 Å into the amorphous SiO₂ from interface 2", "new_bonds_angstrom": {"Si163–Si167": 2.45}, "atoms_with_a_hole": [{"atom": "Si167", "which": "1.3 Å from the defect's centre", "place": "6.1 Å into the amorphous SiO₂ from interface 1", "bonds_angstrom": {"O267": 1.62, "O194": 1.631, "O215": 1.635, "Si163": 2.449}, "iao_charge": 1.35, "Si 2p shift, eV": {"HSE06": 3.0, "r²SCAN": 3.05, "PBEsol": 2.78}, "parts_of_PBEsol's_shift_eV": {"initial_state": 0.91, "final_state": 1.87}, "change_eV": {"HSE06": -0.73, "r²SCAN": -0.78, "PBEsol": -0.68}, "parts_of_PBEsol's_change_eV": {"initial_state": -0.21, "final_state": -0.47}, "size_check_eV": 0.07}, {"atom": "Si163", "which": "1.2 Å from the defect's centre", "place": "5.4 Å into the amorphous SiO₂ from interface 2", "bonds_angstrom": {"O241": 1.609, "O190": 1.643, "O245": 1.651, "Si167": 2.449}, "iao_charge": 1.41, "Si 2p shift, eV": {"HSE06": 3.38, "r²SCAN": 3.44, "PBEsol": 3.14}, "parts_of_PBEsol's_shift_eV": {"initial_state": 1.28, "final_state": 1.86}, "change_eV": {"HSE06": -0.68, "r²SCAN": -0.74, "PBEsol": -0.65}, "parts_of_PBEsol's_change_eV": {"initial_state": -0.19, "final_state": -0.46}, "size_check_eV": 0.06}, {"atom": "O215", "which": "2.6 Å from the defect's centre", "place": "5.1 Å into the amorphous SiO₂ from interface 1", "bonds_angstrom": {"Si179": 1.616, "Si167": 1.635}, "bond_angles_degrees": [140], "iao_charge": -0.91, "O 1s shift, eV": {"HSE06": -0.56, "r²SCAN": -0.56, "PBEsol": -0.56}, "parts_of_PBEsol's_shift_eV": {"initial_state": -0.17, "final_state": -0.39}, "change_eV": {"HSE06": -0.33, "r²SCAN": -0.33, "PBEsol": -0.33}, "parts_of_PBEsol's_change_eV": {"initial_state": -0.09, "final_state": -0.24}, "size_check_eV": 0.06}], "near_atoms_angstrom": {"Si163": [1.05, 0.47, 0.19], "Si167": [-1.0, -0.64, -0.57], "O241": [2.16, -0.24, -0.73], "O245": [0.99, 2.08, -0.17], "O190": [1.53, 0.33, 1.75], "O194": [-1.96, -1.18, 0.62], "O267": [-0.45, -1.92, -1.4], "O215": [-2.02, 0.12, -1.6], "O209": [-1.37, 0.74, 2.2], "Si182": [-0.29, 2.86, -0.81], "O249": [-1.53, 2.61, 0.22], "Si165": [-2.04, -0.74, 2.17], "O233": [-0.68, 2.17, -2.19], "Si189": [-1.54, 2.3, 1.82], "Si179": [-2.09, 1.45, -2.51], "Si157": [3.11, -0.78, -1.9], "O236": [-1.2, -1.8, 3.04]}, "PBEsol's initial-state changes of the near atoms' lines, with no hole, eV": {"Si163 2p": -0.19, "Si167 2p": -0.21, "O241 1s": -0.08, "O245 1s": -0.08, "O190 1s": -0.02, "O194 1s": 0.0, "O267 1s": -0.07, "O215 1s": -0.09, "O209 1s": 0.13, "Si182 2p": -0.03, "O249 1s": 0.03, "Si165 2p": 0.05, "O233 1s": -0.08, "Si189 2p": 0.01, "Si179 2p": -0.07, "Si157 2p": -0.04, "O236 1s": 0.03}}], "agreement_of_the_functionals_on_the_changes": {"margin": 0.1, "all methods": {"on_each_atom's_sign": {"agree": 3, "disagree": 0}, "on_each_pair's_order": {"agree": 2, "disagree": 0, "too_close_to_tell": 1}}, "r²SCAN against HSE06": {"on_each_atom's_sign": {"agree": 3, "disagree": 0}, "on_each_pair's_order": {"agree": 2, "disagree": 0, "too_close_to_tell": 1}, "mean_difference": -0.0367, "mean_absolute_difference_as_percent_of_the_mean_size": 6.3, "mean_absolute_difference_in_changes_between_atoms_as_percent_of_their_mean_size": 15.0}, "PBEsol against HSE06": {"on_each_atom's_sign": {"agree": 3, "disagree": 0}, "on_each_pair's_order": {"agree": 2, "disagree": 0, "too_close_to_tell": 1}, "mean_difference": 0.0267, "mean_absolute_difference_as_percent_of_the_mean_size": 4.6, "mean_absolute_difference_in_changes_between_atoms_as_percent_of_their_mean_size": 12.5}}, "median minutes for one hole on 32 CPUs, with each functional starting from the last one's orbitals": {"PBEsol": 4.7, "r²SCAN": 5.1, "HSE06": 20.4}, "run_times": ["single points of the ground state in VASP, in PBEsol, then r²SCAN, then HSE06, 2 runs (272 to 273 atoms): 1,854 to 3,846 s each on 32 vCPUs (AMD EPYC, Intel Xeon).", "single points with a core hole in VASP, in PBEsol, then r²SCAN, then HSE06, 12 runs (272 to 273 atoms): 1,474 to 2,732 s each on 32 vCPUs (AMD EPYC, Intel Xeon)."]}